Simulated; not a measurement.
{"formula": "FrPbBiCl6", "space_group": "P312", "property": "effective masses", "method": {"name": "r²SCAN+rVV10 without spin–orbit coupling or phonons, as the bare bands' conductivity masses, averaged over each edge's carriers at 300 K", "program": "The DFT code and BoltzTraP2 26.3.1"}, "notes": ["A carrier's mass is the harmonic mean over directions.", "The distance to the next band is the least at one k-point, among the states within 0.1 eV of the edge.", "A density-of-states mass gives the effective density of states at 300 K, and can lie under the conductivity mass where a band isn't parabolic.", "Spin–orbit coupling on its heavy atoms can change the masses markedly.", "Values are capped at 50 mₑ. A heavier mass is only rough, and the interpolation's noise can make it far too light.", "Coordinates of k are in the reciprocal axes of the conventional cell.", "The remaining notes are on the crystal's structure and ground state.", "Nearly all the compounds of Fr from which the hull is built are copies of like elements' compounds, so a missing competing phase is likelier than usual.", "Without spin–orbit coupling, the gap in r²SCAN+rVV10 of a compound of Pb, Bi or Po can be far wider than the real one, as it is in PbTe and Bi₂Te₃.", "With spin–orbit coupling a gap in r²SCAN+rVV10 is usually too narrow, so it needn't be nearer the real one than the gap without."], "caution": "Some of these results are doubtful; see the notes after them.", "values": {"electron_mass_mₑ": 0.86, "electron_masses_by_direction_mₑ": {"in the ab plane": 0.7, "along c": 1.6}, "electron_density_of_states_mass_mₑ": 0.84, "effective_density_of_conduction_states_at_300_K_per_cm3": 1.9e+19, "conduction_bottom_at": "A", "distance_to_the_next_conduction_band_eV": 0.59, "hole_mass_mₑ": 23, "hole_masses_by_direction_mₑ": {"in the ab plane": "over 50", "along c": 10}, "hole_density_of_states_mass_mₑ": 19, "effective_density_of_valence_states_at_300_K_per_cm3": 2.1e+21, "valence_top_at": "near k = (0.22, 0.22, 0.47)", "distance_to_the_next_valence_band_eV": 0.14}, "structure": {"cell": {"a": 7.366, "c": 7.393}, "sites": [["Fr", "1a", 0, 0, 0], ["Pb", "1d", "1/3", "2/3", 0.5], ["Bi", "1f", "2/3", "1/3", 0.5], ["Cl", "6l", 0.3915, 0.0171, 0.7186]], "relaxed_in": "r²SCAN+rVV10", "starting_structure": "a guess, made by putting other elements into another crystal's structure, with its cell estimated from like compounds, by learned potentials and a fit to DFT's volumes"}, "ground_state": {"method": "r²SCAN+rVV10", "program": "dft", "energy_above_hull_meV_per_atom": 71, "magnetic_order": "none"}, "notes_on_the_results": {"notes": ["Holes, whose edge lies at a point near k = (0.22, 0.22, 0.47): 57 mₑ in the ab plane and 10.5 along c, with a harmonic mean of 23.1. Their density-of-states mass, with all bands and valleys, is 19.0 mₑ. At the edge's own wavevector, the next band lies 0.24 eV lower. Among the states within 0.1 eV of the edge, that vertical distance falls to about 0.14 eV.", "HSE06 puts the valence top at L, so the holes' masses may differ from these."], "on_the_method": {"known_error": "We have no test on bands as narrow as its holes', whose masses depend strongly on the functional, and whose real carriers often hop as small polarons."}}, "run_times": {"this_property": ["r²SCAN+rVV10 single point with band energies, 3 runs (9 atoms, 3×3×3 k-mesh): from 25 s (bands at 1 k-point) to 53 s (bands at 33 k-points) on 4 vCPUs (Intel Xeon), summing to 2.1 min.", "r²SCAN+rVV10 single point with band energies, 3 runs (9 atoms, 3×3×3 k-mesh): from 26 s (bands at 81 k-points) to 63 s (bands at 320 k-points) on 16 vCPUs (Intel Xeon), summing to 2.3 min.", "BoltzTraP2, band interpolation and Boltzmann transport (9 atoms, 3 bands, 108 irreducible k-points): 3 s on 4 vCPUs (Intel Xeon).", "Together these used 45 vCPU-minutes."]}}